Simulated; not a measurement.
{"formula": "WNi4Pt5", "space_group": "P4/mmm", "property": "plasma frequency and Fermi velocity", "method": {"name": "r²SCAN", "program": "The DFT code and BoltzTraP2 26.3.1", "known_error": "In our tests on 28 metals, its plasma frequencies missed the measured ones by 13% in the median and were mostly too high, most of all in the magnets Fe and FeSn, at 1.7 and 2.6 times the measured."}, "notes": ["BoltzTraP2 interpolated the bands from 1500 irreducible k-points. The sums over the Fermi surface are at 300 K, without spin–orbit coupling. The plasma frequency is Drude's, unscreened. All electrons are taken to have one mean free path λ, which isn't calculated. Correlations that make electrons heavier are left out.", "These are the figures of the magnetic order that is given, and can change much with that order.", "The remaining notes are on the crystal's structure and ground state.", "r²SCAN can give a metal moments that are too large, or that the real one lacks, and can choose the wrong order."], "caution": "The crystal's structure or ground state is in some doubt; see the notes after the results.", "values": {"plasma_frequency_eV": 4.93, "rms_fermi_velocity_1e5_m_per_s": 3.64, "resistivity_times_mean_free_path_1e-16_ohm_m2": 8.18, "lowest_plasma_frequency_eV": 2.65, "highest_plasma_frequency_eV": 5.74, "resistivity_times_mean_free_path_along_best_axis_1e-16_ohm_m2": 5.94, "resistivity_times_mean_free_path_along_worst_axis_1e-16_ohm_m2": 32.8}, "structure": {"cell": {"a": 2.727, "c": 18.241}, "sites": [["W", "1a", 0, 0, 0], ["Ni", "2g", 0, 0, 0.2101], ["Ni", "2g", 0, 0, 0.4026], ["Pt", "1d", 0.5, 0.5, 0.5], ["Pt", "2h", 0.5, 0.5, 0.1076], ["Pt", "2h", 0.5, 0.5, 0.306]], "relaxed_in": "r²SCAN", "starting_structure": "a calculated one from the Alexandria database"}, "ground_state": {"method": "r²SCAN", "program": "dft", "energy_above_hull_meV_per_atom": 48, "magnetic_order": "antiferromagnetic", "kind_of_order_is_decided_in_this_method": false}, "notes_on_the_results": {"notes": ["The plasma frequency is 5.74 eV in the ab plane and 2.65 along c, with a root mean square of 4.93. On their own k-mesh, these sums have 0.95 states per eV and atom at the Fermi level.", "The resistivity times λ is 5.94 × 10⁻¹⁶ Ω m² in the ab plane and 32.8 along c, with a harmonic mean of 8.18.", "The remaining notes are on the crystal's structure and ground state.", "The magnetic order is undecided, since the lowest states are too close to rank with confidence."]}, "run_times": {"this_property": ["r²SCAN single point with band energies, 22 runs (20 atoms, 338 k-points, spin-polarised): from 38 s (bands at 49 k-points) to 5.2 min (bands at 215 k-points) on 16 vCPUs, summing to 44 min.", "BoltzTraP2, band interpolation and Boltzmann transport, 5 runs (20 atoms, 72 bands): from 12 s (49 irreducible k-points) to 50 s (1,500 irreducible k-points) on 4 vCPUs (AMD EPYC), summing to 1.9 min.", "Together these used 12 vCPU-hours."]}}